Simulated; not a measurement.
{"formula": "Zr2Cu2Zn15", "space_group": "R-3m", "property": "plasma frequency and Fermi velocity", "method": {"name": "r²SCAN", "program": "The DFT code and BoltzTraP2 26.3.1", "known_error": "In our tests on 28 metals, its plasma frequencies missed the measured ones by 13% in the median and were mostly too high, most of all in the magnets Fe and FeSn, at 1.7 and 2.6 times the measured."}, "notes": ["BoltzTraP2 interpolated the bands from 663 irreducible k-points. The sums over the Fermi surface are at 300 K, without spin–orbit coupling. The plasma frequency is Drude's, unscreened. All electrons are taken to have one mean free path λ, which isn't calculated. Correlations that make electrons heavier are left out."], "structure": {"cell": {"a": 8.632, "c": 12.73}, "sites": [["Zr", "6c", 0, 0, 0.3341], ["Cu", "6c", 0, 0, 0.1015], ["Zn", "9d", 0.5, 0, 0.5], ["Zn", "18f", 0.2947, 0, 0], ["Zn", "18h", 0.1627, 0.8373, 0.4837]], "relaxed_in": "r²SCAN", "starting_structure": "a calculated one from the Alexandria database"}, "values": {"plasma_frequency_eV": 3.98, "rms_fermi_velocity_1e5_m_per_s": 5.78, "resistivity_times_mean_free_path_1e-16_ohm_m2": 18.9, "lowest_plasma_frequency_eV": 3.93, "highest_plasma_frequency_eV": 4.07, "resistivity_times_mean_free_path_along_best_axis_1e-16_ohm_m2": 18.7, "resistivity_times_mean_free_path_along_worst_axis_1e-16_ohm_m2": 19.0}, "ground_state": {"method": "r²SCAN", "program": "dft", "energy_above_hull_meV_per_atom": 21, "magnetic_order": "none"}, "notes_on_the_results": {"notes": ["The plasma frequency is 3.93 eV in the ab plane and 4.07 along c, with a root mean square of 3.98. On their own k-mesh, these sums have 0.26 states per eV and atom at the Fermi level.", "The resistivity times λ is 19.0 × 10⁻¹⁶ Ω m² in the ab plane and 18.7 along c, with a harmonic mean of 18.9."]}, "run_times": {"this_property": ["r²SCAN single point with band energies, 7 runs (19 atoms, 175 k-points): from 15 s (bands at 44 k-points) to 84 s (bands at 663 k-points) on 16 vCPUs (AMD EPYC), summing to 4.8 min.", "BoltzTraP2, band interpolation and Boltzmann transport, 4 runs (19 atoms): from 4 s (4 bands, 44 irreducible k-points) to 9 s (6 bands, 663 irreducible k-points) on 4 vCPUs (AMD EPYC), summing to 22 s.", "Together these used 78 vCPU-minutes."]}}